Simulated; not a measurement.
{"formula": "Ti3NbIn2", "space_group": "P-3m1", "property": "relaxed structure and formation energy", "method": {"name": "r²SCAN", "program": "dft", "known_error": "On alloys and other crystals with few anions or none in our tests, it missed measured formation enthalpies by 0.05 eV per atom and volumes by 1.5% on average. Its competing phases and elements may have used any of our builds. Put on one zero, their energies agreed within 0.13 meV per atom in nine of ten, but about one magnetic run in fifty ended in another state."}, "notes": ["The hull is built from a list of measured and predicted phases of these elements, in the same method. Most of those were relaxed by a learned potential and then loosely by DFT, which in a few left the potential's cell as it was.", "In our tests the cohesive energies of 22 transition metals missed by 0.4 eV per atom on average, and a compound carries its elements' errors in proportion.", "The states at the Fermi level are averaged over about 0.1 eV.", "A label such as Ti1 counts that element's sites, in the structure's order.", "The formation energy is relative to ω-Ti (lower in r²SCAN than its usual form), bcc Nb and tetragonal In."], "caution": "Some of these results are doubtful; see the notes after them.", "structure": {"cell": {"a": 4.682, "c": 5.794}, "sites": [["Ti", "1a", 0, 0, 0], ["Ti", "2d", "1/3", "2/3", 0.3267], ["Nb", "1b", 0, 0, 0.5], ["In", "2d", "1/3", "2/3", 0.8075]], "relaxed_in": "r²SCAN", "before_relaxation": {"source": "a guess, made by putting other elements into another crystal's structure, and relaxing or resizing it with learned potentials", "space_group": "P-3m1", "cell": {"a": 4.706, "c": 5.751}, "sites": [["Ti", "1a", 0, 0, 0], ["Ti", "2d", "1/3", "2/3", 0.309], ["Nb", "1b", 0, 0, 0.5], ["In", "2d", "1/3", "2/3", 0.7932]]}}, "values": {"formation_energy_eV_per_atom": -0.228, "energy_above_hull_meV_per_atom": 0, "cohesive_energy_eV_per_atom": 4.44, "band_gap_eV": 0.0, "states_at_fermi_level_per_eV_per_atom": 0.7, "unenhanced_sommerfeld_coefficient_mJ_per_K2_per_mol_of_atoms": 1.65, "density_g_per_cm3": 7.04, "volume_Å3_per_atom": 18.33, "magnetic_order": "antiferromagnetic", "kind_of_order_is_decided_in_this_method": false, "net_moment_μB_per_formula_unit": 0.0, "dimensions_of_bonding": 3, "is_polar": false, "nearest_neighbours_Å": {"Ti–In": 2.79, "Ti–Nb": 2.88}, "neighbours": {"Ti1": "2 Nb at 2.90 Å, 6 In at 2.92 Å and 6 Ti at 3.30 Å", "Ti2": "5 In (1 at 2.79, 3 at 2.81 and 1 at 3.01 Å), 3 Nb at 2.88 Å and 6 Ti (3 at 3.30 and 3 at 3.37 Å)", "Nb": "8 Ti (6 at 2.88 and 2 at 2.90 Å) and 6 In at 3.24 Å", "In": "8 Ti at 2.79 to 3.01 Å and 3 Nb at 3.24 Å"}, "shortest_distances_of_other_pairs_Å": {"In–In": 3.5}, "lowest_mixture_of_other_formulas": [{"formula": "Ti4NbIn3", "space_group": "I4/mmm", "share_of_atoms": 0.667, "formation_energy_eV_per_atom": -0.232, "structure_is_from": "Alexandria"}, {"formula": "Ti2NbIn", "space_group": "Cmcm", "share_of_atoms": 0.333, "formation_energy_eV_per_atom": -0.197, "structure_is_by_analogy": true}], "energy_above_that_mixture_meV_per_atom": -7}, "notes_on_the_results": {"notes": ["DFT reaches this structure both by itself and after a learned potential has taken the relaxation's first steps. No distortion of lower symmetry was looked for, except any that an order of spins or orbitals brings, so the crystal may be unstable against one.", "Another structure of this formula, one from Alexandria in space group Cmmm, lies 2 meV per atom below the crystal, which counts as a tie, and has nearly the same volume.", "The magnetic order is undecided, since the lowest states are too close to rank with confidence. Only some starts reach its moments, and DFT often gives such a metal moments that the real one lacks, so this one's may not be real."]}, "run_times": {"relaxation_and_ground_state": ["The learned potential PET-MAD, first guess at the structure, which DFT may not use (6 atoms): 14 s on 4 vCPUs (AMD EPYC).", "r²SCAN single point, 13 runs: from 6 s (6 atoms, 288 k-points, light settings) to 56 s (6 atoms, 972 k-points, spin-polarised) on 4 vCPUs, summing to 3.3 min.", "r²SCAN single point, 2 runs (12 atoms, 144 k-points, spin-polarised, light settings): 14 s each on 16 vCPUs (AMD EPYC).", "r²SCAN relaxation, 2 runs (6 atoms, 448 k-points, spin-polarised, 8 steps): 15 to 16 s each on 16 vCPUs (AMD EPYC).", "r²SCAN relaxation (6 atoms, 144 k-points, 5 steps): 8 s on 4 vCPUs (AMD EPYC).", "r²SCAN single point with band energies (6 atoms, 972 k-points, bands at 231 k-points, spin-polarised): 24 s on 16 vCPUs (AMD EPYC).", "Together these used 37 vCPU-minutes."]}}